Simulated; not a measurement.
{"formula": "MgSnTe2", "space_group": "P3m1", "property": "orbital make-up of the electronic states", "method": {"name": "r²SCAN+rVV10, with Löwdin's projections of the states", "program": "our DFT code", "known_error": "In our tests on 61 crystals, our DFT code and VASP agreed within 0.05 eV on a centre and 1 point on a share nine times in ten, but another choice of orbitals often changes a share by 10 to 60% of itself, and typically moves a centre by 0.1 eV, or by 0.3 for an early metal's d and 0.7 for a metal's p."}, "notes": ["Our DFT code projects the states on free atoms' orbitals, made orthogonal by Löwdin's method, and our own script averages over energy, so counts and shares are approximate.", "A shell's centre is the mean energy of the middle 80% of its filled states, over all its element's atoms, and its marks are the means around their 10% and 90% points. Its count includes its share of the bonds, so a formally empty shell has one too.", "Energies are from the valence-band top, and states are counted down to −17 eV. A shell may have gaps between its marks, so its centre is a mean and needn't be a level. Weight in a distant band can pull a mark far out, and the centre too.", "The shares of the highest filled and the lowest empty state are means over any states that are degenerate with them. Those within 0.3 eV can differ, since a flatter band nearby can outweigh that state.", "The rest of the states lies in shells that aren't named, such as most elements' outer s, or in no orbital, as between the atoms. Most metals' empty p shells aren't projected on, so their neighbours' counts and shares take in part of that weight.", "These states are calculated without spin–orbit coupling, which would split Sn 5p and Te 5p.", "The remaining notes are on the crystal's structure and ground state.", "The gap in r²SCAN+rVV10 is typically 20 to 30% too narrow, by our tests.", "With spin–orbit coupling a gap in r²SCAN+rVV10 is usually too narrow, so it needn't be nearer the real one than the gap without."], "structure": {"cell": {"a": 4.5, "c": 7.692}, "sites": [["Mg", "1a", 0, 0, 0], ["Sn", "1b", "1/3", "2/3", 0.4368], ["Te", "1a", 0, 0, 0.6367], ["Te", "1c", "2/3", "1/3", 0.1336]], "relaxed_in": "r²SCAN+rVV10", "starting_structure": "a calculated one from the Alexandria database"}, "values": {"filled_shells": {"Sn 5s": {"electrons_per_atom": 1.9, "centre_eV": -5.8, "lower_mark_eV": -8.8, "upper_mark_eV": -0.7}, "Sn 5p": {"electrons_per_atom": 1.9, "centre_eV": null, "lower_mark_eV": null, "upper_mark_eV": -1.3}, "Te 5s": {"electrons_per_atom": 1.8, "centre_eV": -11.05, "lower_mark_eV": -11.6, "upper_mark_eV": -9.1}, "Te 5p": {"electrons_per_atom": 4.8, "centre_eV": -2.43, "lower_mark_eV": -4.7, "upper_mark_eV": -0.9}}, "shares_within_0.3_eV_of_the_valence_band_top_percent": {"Te 5p": 69, "Sn 5s": 22, "Sn 5p": 4, "Te 5s": 1, "the rest": 3}, "shares_within_0.3_eV_of_the_conduction_band_bottom_percent": {"Sn 5p": 58, "Te 5s": 13, "Te 5p": 10, "Sn 5s": 1, "the rest": 19}, "shares_of_the_highest_filled_state_percent": {"Te 5p": 71, "Sn 5s": 25, "Te 5s": 1, "Sn 5p": 1, "the rest": 2}, "shares_of_the_lowest_empty_state_percent": {"Sn 5p": 59, "Te 5s": 20, "Te 5p": 5, "the rest": 15}}, "ground_state": {"method": "r²SCAN+rVV10", "program": "our DFT code", "energy_above_hull_meV_per_atom": 62, "magnetic_order": "none"}, "notes_on_the_results": {"notes": ["Part of Sn 5p lies far down, among the s bands, which pull its lower mark down to −10.1 eV, and can pull its centre too, which comes out at −3.51 eV, so neither is given as a value."]}, "run_times": {"this_property": ["Our DFT code, r²SCAN+rVV10 single point with density of states (4 atoms, 196 k-points, 1,568-point k-mesh for the density of states): 34 s on 4 vCPUs (AMD EPYC)."]}}